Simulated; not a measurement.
{"film": "amorphous In–Ga–Zn oxide (In:Ga:Zn = 1:4:1)", "defect": "a proton", "series": "Protons in whole cells of amorphous In–Ga–Zn oxides, from film to film", "method": "Plane-wave PAW DFT in our DFT code, at the one k-point (¼, ¼, ¼) and at the film's own fixed lattice. r²SCAN found the structures, with the middle of a smooth cutoff at 330 eV in the searches and then at 540 eV. HSE06, DD-PBE0 and HISS are single points at those structures, at 510 eV. DD-PBE0 has 1/ε∞ = 0.294 of exact exchange, by the film's calculated ε∞, and HISS is a double range-separated hybrid. An even number of electrons was relaxed without spin, and then tested for a lower magnetic state in r²SCAN, but not in the hybrids. \"HSE06, relaxed\" has each structure converged again in HSE06. The search alone was at the k-point (½, ½, ½). A site is named by the metals about its O in the perfect film. The proton was relaxed from three starts on every O, and from more on the lower ones, with no anneal of the film. The hydride was relaxed in holes throughout the cell, and again about the lowest. A minimum or a hop wasn't kept if its atoms that move over 0.5 Å are 20 or more, and form a chain across the cell, and so join their own images. A glass can relax for good when it's disturbed. So at low or limiting minima the defect was undone and the film relaxed, and any gain of over 0.05 eV was added back there, and at each minimum that is nearer to that film than to the first. That test can miss a gain, so a low site may still owe some of its depth to one. It can also find a gain that a form hadn't taken, which puts that form too high. At −1, H was also searched throughout the cell as a hydroxyl beside two electrons that metals trap, mostly by drawing two metals together as the O between them made way. That search was at (¼, ¼, ¼), and passed over any form whose undoing left the glass itself lower. Each such form has its own correction for images. It had no hops, so how fast it arises is unknown. Hops between those minima were then tried in rounds, the likeliest to carry the flow first, by nudged elastic bands or from guessed saddles, and each saddle was converged and relaxed down both sides. It gets the lesser of their gains, and lies no lower than either. A converged elastic band also joins its own ends, at its top, and a low one that failed to was run longer, with twice the images. A band can step over a narrow saddle or a gain, or pass through a minimum or a hop that spans the cell, and so may join its ends too low. The search paired only minima whose O lie within 3.5 Å in the perfect film, and tried at most two hops between two O. But the film can shift two O together, so a last stage also allowed pairs whose O lie further apart, and any hop that was guessed to be low. It tried those that were likely to lower the way across, in up to six rounds. The long-range barrier is the top of the lowest way that was found from a site to its own periodic image, over the cell's lowest site, without the zero-point energy. The diffusivity D is that of one defect in equilibrium on the whole periodic network, as the mean of three axes. The search aims at the lowest way in any direction, so D is often that of one channel, which repeats from cell to cell. Rates are from harmonic transition-state theory with quantum modes and no thermal expansion, times Skodje and Truhlar's tunnelling factor for a parabolic barrier. A prefactor is one saddle's rate divided by exp(−barrier/kT), so it includes the zero-point energy, which the barrier leaves out. Every method's rate has r²SCAN's prefactor, in which any other mode within 15 cm⁻¹ of zero counts as 15. The modes are the whole cell's, at the search's settings. A site's share of the time includes its vibrations' free energy, and a rate from the lowest site counts only for that site's share. Only the sites and saddles that matter most were converged at 540 eV, and have their own hybrids and modes. The rest keep the search's energies, moved as those moved on average, though a hybrid can reorder them by a few tenths of an eV. A linear fit of ours, of the hybrids' energies to interatomic distances, then picked any further minima of charge +1 that a hybrid might put under the lowest, and up to three of those were converged too. One was passed over if it lay in another relaxed film, or if its own or a neighbour's undoing showed a gain in r²SCAN, or by that fit one of over half its depth in a hybrid. No value is the fit's. It also picked saddles to converge, where their assumed heights made a hybrid's way across seem too low or too high. A step's free energy is never taken as lower than that of either end. Where unconverged minima more than halved D in that way, the weightiest were converged too. A missed hop would make D too low, and a missed deeper site too high. A real film also has rarer and deeper sites than one cell, and other defects that trap, so fewer defects should move more slowly there. A formation energy has the Fermi level at the same method's conduction edge, with the atoms at rest, counts O from ½O₂ and H from ½H₂, and has Kumagai and Oba's correction for a charge's images, as the mean over the cell's converged structures at that charge. The level is the Fermi level at which the lowest forms that were found at the two charges tie, wherever they lie in the cell. It's counted from that edge, so one in the gap is negative. D at the edge is for the Fermi level at the conduction edge, if the proton freely becomes the cell's lowest hydride or, where that was searched, its lowest hydroxyl beside two trapped electrons, which are assumed not to move. It counts H's own three modes in each. A hydride can in fact hop, which may raise it by several decades where the (+1/−1) level is in the gap, while a lower form at −1 would lower it. In, Ga and Zn count as bonded to O within 2.65, 2.35 and 2.5 Å, and to H within 2.45, 2.2 and 2.25. A bond to O is broken or made if it passes that by 0.15 Å on both sides.", "film's_making": "The film is modelled by 8 cubic, periodic and stoichiometric cells of 174 atoms, with no surface and no hydrogen of their own. A learned potential cooled each from a melt, at 10 K/ps from 1,900 to 700 K, at no pressure. r²SCAN relaxed the cells to zero pressure, though a cube keeps a shear stress of about 1 GPa, and aged them: it put a vacancy (neutral, and +2) or a proton at each O, or a hydride beside each metal atom, relaxed, undid that and relaxed again, and kept any form that was over 0.04 eV lower with no O–O or metal–metal bond. A wider search can still find lower ones. A sputtered or ALD film isn't made so, and its structure may differ.", "known_errors": "In six cells of different compositions, r²SCAN's search went on with more starts at every O and about 70% more hops, but within its limits on which minima it pairs. That moved the barrier by at most 0.04 eV (3%), and D at 300 °C by at most 0.4 of a decade. An anneal by a learned potential, of 32 ps at up to 900 K, then led to a deeper site in two, by 0.12 and 0.18 eV (9 and 15% of the barrier, and about a decade in D), or in all six, by up to 0.5, if changes that span the cell count. In 14 cells the lowest site and the two weightiest saddles were converged again in a cell eight times as large, in r²SCAN at the lower cutoff and with no new search. The heights of 27 saddles moved by 0.12 eV (root mean square; 9% of the mean barrier), and by up to 0.3, while 1 didn't converge. None of those cells was of lowered density. Some of a site's depth in a hybrid may be a gain of the film's that r²SCAN lacks. The remaining tests were of single hops in such films. At the full cutoff and with opposite finite differences, 12 hops' r²SCAN prefactors moved by 0.08 of a decade (root mean square; 20%), but the harmonic approximation itself wasn't tested. At the same structures, 31 r²SCAN barriers differed in VASP by 0.05 eV (root mean square; 6%). Against the RPA at the same structures, 36 barriers of defects with H were on average 12% lower in r²SCAN, and 7 to 8% in HSE06 and DD-PBE0, while HISS's scattered by 12%. For 24 of bare vacancies, the root mean square difference was 5% in HSE06 and DD-PBE0, 10% in r²SCAN and 14% in HISS.", "lab_check": "For H⁺ in crystalline In₂O₃, HSE06's diffusivity at 450 °C was 6 times the measured one, within our bar of 30 times, but its activation energy was 44% (0.21 eV) too high, which misses our bar of 25%. In amorphous InGaZnO₄, HSE06's diffusivity (a geometric mean of eight cells) was off from four measured ones by a factor of 12 (from the logarithms' root mean square), within the bar of 30, being about 12 times too low at 100 °C and 19 times too high at 400. Its activation energy was 54% (0.44 eV) over the slope through those four, which misses the bar of 25%, and the other methods' were 46 to 68% over. The search was widened after the first comparison, in which HSE06 had a factor of 14 and 61%. The four are from one study, by way of a later paper's figure, of films rich in H whose ratio we took to be 1:1:1, and don't lie on one line: deuterium's slope up to 200 °C is 0.89 eV, and H's from 300 °C is 1.29. In crystalline ZnO, where we set no bar as measured slopes disagree, HSE06's diffusivity at 300 °C was about 85 times two measured ones, which traps may lower. Models of films' anneals and transistors' drift that were built on like calculations have missed their tests against measurements.", "cell": {"name": "cell 1", "atoms": "In12 Ga48 Zn12 O102", "side_Å": 12.91, "film's_density_g/cm³": 5.53, "defects_per_cm³": "5e+20"}, "search": "456 relaxations and 365 tried hops (5 of them in the last stage) gave 314 minima and 276 saddles that were kept. Of those, 9 sites and 13 tops were converged at 540 eV and kept, which in r²SCAN at 300 °C have 99% of the defect's time and 70% of the resistance. The main ones are given.", "lowest_sites": [{"site": "O 123 (InGa2)", "hydrogen": [{"nearest_O_Å": 0.986, "next_O_Å": 1.63, "between_those_O_Å": 2.61, "nearest_O's_metals": "Ga at 1.95 Å (5 O), In at 2.10 Å (5 O)", "Bader_charge_e": 0.62}], "film's_change": {"furthest_move": "Zn by 1.56 Å", "move_over_0.5_Å": "3 Zn, 4 O, 1 Ga and 1 In", "bonds_broken": "2 Ga–O and 5 Zn–O", "bonds_made": "1 In–O and 4 Zn–O"}, "over_the_lowest_eV": {"r²SCAN": 0.0, "HSE06": 0.0, "DD-PBE0": 0.0, "HISS": 0.0, "HSE06, relaxed": 0.0}, "share_of_the_defect's_time_in_r²SCAN": {"100 °C": "0%", "400 °C": "1%"}}, {"site": "O 147 (InGa2)", "hydrogen": [{"nearest_O_Å": 1.024, "next_O_Å": 1.5, "between_those_O_Å": 2.52, "nearest_O's_metals": "Ga at 1.89 Å (6 O), In at 2.10 Å (6 O)", "Bader_charge_e": 0.64}], "film's_change": {"furthest_move": "In by 1.70 Å", "move_over_0.5_Å": "2 In, 5 O and 1 Ga", "bonds_broken": "3 In–O, 2 Ga–O and 3 Zn–O", "bonds_made": "4 In–O, 3 Ga–O and 1 Zn–O"}, "over_the_lowest_eV": {"r²SCAN": 0.04, "HSE06": 0.28, "DD-PBE0": 0.35, "HISS": 0.58, "HSE06, relaxed": 0.29}, "share_of_the_defect's_time_in_r²SCAN": {"100 °C": "60%", "400 °C": "44%"}}, {"site": "O 147 (InGa2)", "hydrogen": [{"nearest_O_Å": 1.025, "next_O_Å": 1.5, "between_those_O_Å": 2.52, "nearest_O's_metals": "Ga at 1.89 Å (6 O), In at 2.10 Å (6 O)", "Bader_charge_e": 0.64}], "film's_change": {"furthest_move": "In by 1.71 Å", "move_over_0.5_Å": "2 In, 5 O and 1 Ga", "bonds_broken": "3 In–O, 2 Ga–O and 2 Zn–O", "bonds_made": "4 In–O and 2 Ga–O"}, "over_the_lowest_eV": {"r²SCAN": 0.04, "HSE06": 0.27, "DD-PBE0": 0.33, "HISS": 0.54, "HSE06, relaxed": 0.29}, "share_of_the_defect's_time_in_r²SCAN": {"100 °C": "25%", "400 °C": "21%"}}, {"site": "O 147 (InGa2)", "hydrogen": [{"nearest_O_Å": 1.035, "next_O_Å": 1.46, "between_those_O_Å": 2.49, "nearest_O's_metals": "Ga at 1.88 Å (6 O), In at 2.11 Å (6 O)", "Bader_charge_e": 0.64}], "film's_change": {"furthest_move": "In by 1.66 Å", "move_over_0.5_Å": "2 In, 5 O, 1 Zn and 1 Ga", "bonds_broken": "3 In–O, 2 Ga–O and 3 Zn–O", "bonds_made": "4 In–O, 2 Ga–O and 1 Zn–O"}, "over_the_lowest_eV": {"r²SCAN": 0.1, "HSE06": 0.29, "DD-PBE0": 0.34, "HISS": 0.52, "HSE06, relaxed": 0.29}, "share_of_the_defect's_time_in_r²SCAN": {"100 °C": "13%", "400 °C": "27%"}}], "lowest_way_across_in_r²SCAN": {"steps": 19, "sites": "O 111 (InGa2), O 145 (InGa2), O 146 (Ga2Zn), O 163 (Ga3), O 96 (InGa2), O 114 (In2GaZn), O 135 (InGaZn), O 104 (Ga2Zn), O 111 (InGa2)"}, "limiting_steps": [{"step": "the film rearranges about the defect", "top": "a saddle", "sites": ["In2GaZn"], "H_moves_Å": 1.39, "film's_change": {"furthest_move": "Zn by 1.70 Å", "move_over_0.5_Å": "2 Zn", "bonds_broken": "1 In–O and 1 Zn–O", "bonds_made": "2 Zn–O"}, "hydrogen": [{"nearest_O_Å": 0.964, "next_O_Å": 2.19, "between_those_O_Å": 2.67, "nearest_O's_metals": "Ga at 1.84 Å (4 O), In at 2.30 Å (6 O)", "Bader_charge_e": 0.57}], "atoms_within_3.5_Å_of_the_moving_H_xyz": "H 0.00 0.00 0.00; O -0.82 0.28 -0.42; O 1.02 -1.47 -1.26; O 1.23 1.52 1.09; Ga -1.82 0.97 0.96; Zn 0.18 -2.27 0.20; O 0.33 -1.34 1.94; Ga 1.68 -0.07 1.97; In -0.35 -0.48 -2.54; In 1.39 2.11 -1.03; Ga 2.74 -0.95 -1.03; O 2.97 -0.70 0.83; O -2.47 -0.42 2.06; O 0.60 1.30 -2.96; O -0.48 2.98 -1.44; O -1.48 -3.04 0.06; O 2.90 0.77 -1.56; O -1.38 2.35 2.06", "imaginary_wavenumber_cm⁻¹": 105, "over_the_lowest_site_eV": {"r²SCAN": 1.22, "HSE06": 1.34, "DD-PBE0": 1.37, "HISS": 1.55, "HSE06, relaxed": 1.34}, "prefactor_from_r²SCAN's_lowest_site_THz": {"100 °C": 620.0, "200 °C": 510.0, "300 °C": 460.0, "400 °C": 440.0}, "share_of_the_network's_resistance_in_r²SCAN": {"100 °C": "29%", "400 °C": "5%"}}, {"step": "the proton moves to another O", "top": "a saddle", "sites": ["InGaZn", "InGa2"], "H_moves_Å": 2.7, "film's_change": {"furthest_move": "In by 0.37 Å", "bonds_broken": "1 In–O"}, "hydrogen": [{"nearest_O_Å": 1.226, "next_O_Å": 1.27, "between_those_O_Å": 2.48, "nearest_O's_metals": "Ga at 1.85 Å (4 O), Zn at 2.21 Å (4 O), In at 2.22 Å (5 O)", "Bader_charge_e": 0.6}], "atoms_within_3.5_Å_of_the_moving_H_xyz": "H 0.00 0.00 0.00; O -0.12 -0.09 1.22; O -0.16 0.19 -1.25; In -1.86 1.15 0.61; Ga 1.03 -1.17 -1.88; Ga 1.53 0.45 1.88; Ga -1.64 -1.92 -0.77; O -2.66 -0.62 0.04; O 0.11 -2.52 -1.05; Ga -0.06 2.08 -1.78; O -0.61 2.70 0.03; O 2.69 -0.47 -1.56; O 1.70 2.21 1.47; O 2.72 -0.86 1.54; O 1.76 2.31 -1.65; Zn -1.28 -0.22 3.09", "imaginary_wavenumber_cm⁻¹": 1104, "over_the_lowest_site_eV": {"r²SCAN": 1.38, "HSE06": 1.48, "DD-PBE0": 1.52, "HISS": 1.72, "HSE06, relaxed": 1.47}, "prefactor_from_r²SCAN's_lowest_site_THz": {"100 °C": 32000.0, "200 °C": 8600.0, "300 °C": 4000.0, "400 °C": 2500.0}, "share_of_the_network's_resistance_in_r²SCAN": {"100 °C": "25%", "400 °C": "10%"}}, {"step": "the proton moves to another O", "top": "a saddle", "sites": ["Ga2Zn", "InGa2"], "H_moves_Å": 2.18, "film's_change": {"furthest_move": "O by 0.31 Å"}, "hydrogen": [{"nearest_O_Å": 1.151, "next_O_Å": 1.24, "between_those_O_Å": 2.35, "nearest_O's_metals": "Ga at 1.91 Å (4 O), Zn at 1.93 Å (4 O), Ga at 2.03 Å (6 O)", "Bader_charge_e": 0.62}], "atoms_within_3.5_Å_of_the_moving_H_xyz": "H 0.00 0.00 0.00; O 1.06 -0.07 -0.44; O -0.98 -0.32 0.70; Ga 1.01 -1.36 1.12; Ga 0.46 -1.36 -1.71; In -1.68 1.60 0.55; O 0.39 -2.57 -0.33; O -1.22 1.95 -1.45; Zn 2.43 1.29 -0.35; O 0.94 -0.20 2.64; O 0.08 2.55 1.51; O -1.10 -0.96 -2.58; Ga -2.52 -1.38 1.05; Zn -0.79 0.86 -3.00", "imaginary_wavenumber_cm⁻¹": 621, "over_the_lowest_site_eV": {"r²SCAN": 1.24, "HSE06": 1.34, "DD-PBE0": 1.37, "HISS": 1.55, "HSE06, relaxed": 1.35}, "prefactor_from_r²SCAN's_lowest_site_THz": {"100 °C": 5900.0, "200 °C": 2300.0, "300 °C": 1300.0, "400 °C": 880.0}, "share_of_the_network's_resistance_in_r²SCAN": {"100 °C": "6%", "400 °C": "8%"}, "sets_the_barrier_in": ["r²SCAN", "HSE06", "HSE06, relaxed"]}, {"step": "the proton moves to another O, with its O–H bond whole at the top", "top": "a saddle", "sites": ["Ga2Zn", "InGa2Zn"], "H_moves_Å": 2.78, "film's_change": {"furthest_move": "O by 0.74 Å", "move_over_0.5_Å": "3 O", "bonds_broken": "2 Ga–O and 1 Zn–O", "bonds_made": "1 Zn–O"}, "hydrogen": [{"nearest_O_Å": 0.964, "next_O_Å": 2.18, "between_those_O_Å": 2.83, "nearest_O's_metals": "Ga at 1.94 Å (4 O), In at 2.10 Å (5 O)", "Bader_charge_e": 0.55}], "atoms_within_3.5_Å_of_the_moving_H_xyz": "H 0.00 0.00 0.00; O 0.20 -0.73 0.60; Zn -0.66 1.78 -0.92; O -2.01 0.48 -0.67; O 1.34 1.78 -0.16; Ga -0.07 0.12 2.32; In 1.35 -1.91 -0.71; O -0.15 -1.23 -2.27; Ga -1.83 -1.11 -1.54; O -1.36 1.46 2.41; O 1.59 0.83 2.59; Ga 1.93 2.33 1.52; O -2.18 -2.59 -0.50; O -0.91 -1.32 3.05", "imaginary_wavenumber_cm⁻¹": 586, "over_the_lowest_site_eV": {"r²SCAN": 1.27, "HSE06": 1.37, "DD-PBE0": 1.37, "HISS": 1.48, "HSE06, relaxed": 1.37}, "prefactor_from_r²SCAN's_lowest_site_THz": {"100 °C": 300.0, "200 °C": 240.0, "300 °C": 210.0, "400 °C": 200.0}, "share_of_the_network's_resistance_in_r²SCAN": {"100 °C": "7%", "400 °C": "8%"}, "sets_the_barrier_in": ["DD-PBE0", "HISS"]}], "long-range_barrier_eV": {"r²SCAN": 1.24, "HSE06": 1.34, "DD-PBE0": 1.37, "HISS": 1.48, "HSE06, relaxed": 1.35}, "its_range_across_methods": {"eV": 0.25, "percent_of_their_mean": 18}, "that_barrier_plus_the_lowest_site's_formation_energy_eV": {"r²SCAN": 0.48, "HSE06": 0.7, "DD-PBE0": 1.19, "HISS": 1.07, "HSE06, relaxed": 0.76}, "level_(+1/−1)_between_the_lowest_forms,_with_H⁻_alone_at_−1,_from_the_conduction_edge_eV": {"r²SCAN": 0.47, "HSE06": 0.3, "DD-PBE0": -0.2, "HISS": -0.09, "HSE06, relaxed": 0.26}, "that_level_with_the_lower_of_H⁻_and_a_hydroxyl_beside_two_trapped_electrons_eV": {"r²SCAN": 0.47, "HSE06": 0.3, "DD-PBE0": -0.2, "HISS": -0.09, "HSE06, relaxed": 0.26}, "methods_agree_on_that_one's_sign": false, "diffusivity": {"100 °C": {"log10_of_D_in_cm²/s": {"r²SCAN": -18.2, "HSE06": -17.4, "DD-PBE0": -17.7, "HISS": -19.6, "HSE06, relaxed": -17.4}, "range_in_decades": 2.1, "log10_of_D_at_the_edge": {"r²SCAN": -18.2, "HSE06": -17.4, "DD-PBE0": -24.5, "HISS": -23.5, "HSE06, relaxed": -17.4}, "proton's_over_deuteron's_in_r²SCAN": 1.4}, "200 °C": {"log10_of_D_in_cm²/s": {"r²SCAN": -14.8, "HSE06": -14.0, "DD-PBE0": -14.2, "HISS": -15.5, "HSE06, relaxed": -14.0}, "range_in_decades": 1.5, "log10_of_D_at_the_edge": {"r²SCAN": -14.8, "HSE06": -14.0, "DD-PBE0": -19.3, "HISS": -18.5, "HSE06, relaxed": -14.0}, "proton's_over_deuteron's_in_r²SCAN": 1.4}, "300 °C": {"log10_of_D_in_cm²/s": {"r²SCAN": -12.6, "HSE06": -11.9, "DD-PBE0": -11.9, "HISS": -13.0, "HSE06, relaxed": -11.9}, "range_in_decades": 1.1, "log10_of_D_at_the_edge": {"r²SCAN": -12.6, "HSE06": -11.9, "HSE06, relaxed": -11.9}, "proton's_over_deuteron's_in_r²SCAN": 1.3}, "400 °C": {"log10_of_D_in_cm²/s": {"r²SCAN": -11.0, "HSE06": -10.4, "DD-PBE0": -10.4, "HISS": -11.3, "HSE06, relaxed": -10.4}, "range_in_decades": 0.8, "log10_of_D_at_the_edge": {"r²SCAN": -11.0, "HSE06": -10.4, "DD-PBE0": -13.6, "HISS": -13.1, "HSE06, relaxed": -10.4}, "proton's_over_deuteron's_in_r²SCAN": 1.3}}, "Arrhenius_fit_of_D": {"activation_energy_eV": {"r²SCAN": 1.2, "HSE06": 1.16, "DD-PBE0": 1.21, "HISS": 1.38, "HSE06, relaxed": 1.16}, "log10_of_D0_in_cm²/s": {"r²SCAN": -2.1, "HSE06": -1.7, "DD-PBE0": -1.3, "HISS": -0.9, "HSE06, relaxed": -1.7}}, "notes": ["The defect was undone at 81 minima of charge +1, and the film gained under 0.05 eV at each."], "run_times": ["rough r²SCAN relaxations of a search, in our DFT code, 79 runs (174 atoms): 7 to 17 s each on one H200.", "rough r²SCAN searches for saddles, from guesses or nudged elastic bands, with their descents, in our DFT code, 117 runs (175 atoms): 23 to 102 s each on one H200.", "rough r²SCAN relaxations of a search, in our DFT code, 3 runs (174 atoms): 9 to 13 s each on one H100.", "rough r²SCAN searches for saddles, from guesses or nudged elastic bands, with their descents, in our DFT code, 3 runs (175 atoms): 48 to 66 s each on one H100.", "rough r²SCAN nudged elastic bands with twice the images, and their saddles and descents, in our DFT code (175 atoms): 53 s on one H200.", "rough r²SCAN searches for saddles, from guesses or nudged elastic bands, with their descents, in our DFT code, 5 runs (175 atoms): 218 to 447 s each on 8 vCPUs (AMD EPYC).", "rough r²SCAN relaxations of a search, in our DFT code, 5 runs (174 atoms): 23 to 136 s each on 8 vCPUs (AMD EPYC, Intel Xeon).", "r²SCAN relaxation and single point, in our DFT code, 9 runs (175 atoms): 12 to 13 s each on one H200.", "single points in HSE06, DD-PBE0, HISS, with the search for lower states, in our DFT code, 2 runs (175 atoms): 40 to 46 s each on one H100.", "HSE06 relaxation and single point, in our DFT code, 9 runs (175 atoms): 20 to 23 s each on one H200.", "the whole cell's rough r²SCAN force constants, by finite differences, in our DFT code, 21 runs (175 atoms): 120 to 165 s each on one H200.", "single points in HSE06, DD-PBE0, HISS, with the search for lower states, in our DFT code, 20 runs (175 atoms): 37 to 51 s each on one H200.", "r²SCAN saddle search and single point, in our DFT code, 11 runs (175 atoms): 13 to 22 s each on one H200.", "HSE06 saddle search and single point, in our DFT code, 12 runs (175 atoms): 26 to 30 s each on one H200.", "r²SCAN saddle search and single point, in our DFT code (175 atoms): 14 s on one H100.", "the molecule H₂ in each method, in our DFT code (2 atoms): 68 s on one H200.", "r²SCAN saddle search and single point, in our DFT code (175 atoms): 208 s on 8 vCPUs (AMD EPYC).", "HSE06 saddle search and single point, in our DFT code (175 atoms): 32 s on one H100.", "the whole cell's rough r²SCAN force constants, by finite differences, in our DFT code (175 atoms): 151 s on one H100."]}